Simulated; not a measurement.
{"formula": "Y7Ni3", "space_group": "P6_3mc", "property": "electric field gradients and quadrupole couplings", "method": {"name": "r²SCAN", "program": "our DFT code", "known_error": "In our tests on 74 crystals, none a known magnet or with a U, 83 quadrupole couplings lay typically 10% from the measured ones, but small ones can be far off, and in four salts with nearly degenerate d orbitals Fe's Mössbauer splittings were mostly 1.6 to 3 times too large."}, "notes": ["The gradients are for atoms at rest. Vzz is the tensor's principal value of largest size. A coupling is the size of eQVzz/h, for the isotope's tabulated quadrupole moment Q (Stone, IAEA, INDC(NDS)-0833, 2021). A site's number counts its element's sites in the structure's order.", "The gradient at Ni is less sure than the known error says. In our repeats of gradients over 0.3 × 10²¹ V/m² that passed our other checks, our DFT code's and VASP's sizes differed by over a quarter at 17 of 48 sites of Ni and 12 of 44 of Ir, against 4% of all others.", "The gradients are those of the magnetic state, whose order, uneven filling of the orbitals or slight distortion can give a site a gradient or an asymmetry that the structure's symmetry forbids. Where it makes a site's atoms differ, the largest is given. An NQR line leaves out the hyperfine field of that order, which would split it.", "The remaining notes are on the crystal's structure and ground state.", "r²SCAN can give a metal moments that are too large, or that the real one lacks, and can choose the wrong order."], "caution": "Some of these results are doubtful; see the notes after them.", "values": {"sites": {"Y1": {"Vzz_1e21_V_per_m2": -1.44, "asymmetry": 0.0}, "Y2": {"Vzz_1e21_V_per_m2": 5.49, "asymmetry": 0.9}, "Y3": {"Vzz_1e21_V_per_m2": 3.77, "asymmetry": 0.85}, "Ni": {"Vzz_1e21_V_per_m2": 6.48, "asymmetry": 0.16, "Vzz_axis": "at 46° to its shortest bond (to Y)", "isotope": "61Ni", "quadrupole_coupling_size_MHz": 25.4, "highest_NQR_line_MHz": 12.8}}}, "structure": {"cell": {"a": 9.691, "c": 6.235}, "sites": [["Y", "2b", "1/3", "2/3", 0], ["Y", "6c", 0.1263, 0.8737, 0.1882], ["Y", "6c", 0.4592, 0.5408, 0.5233], ["Ni", "6c", 0.1898, 0.8102, 0.7747]], "relaxed_in": "r²SCAN", "starting_structure": "a calculated one from the Alexandria database"}, "ground_state": {"method": "r²SCAN", "program": "our DFT code", "energy_above_hull_meV_per_atom": 27, "magnetic_order": "ferromagnetic"}, "notes_on_the_results": {"notes": ["By Löwdin's projections, Ni's d orbitals hold 8.90 electrons, and dxy + dx²−y² − (dxz + dyz)/2 − dz² is +0.02, with z along the axis of Vzz. These counts move charge from anions to cations, so they compare only between sites with like neighbours, and to about 0.03 electron. A positive imbalance makes Vzz more positive, but uneven p orbitals, which aren't counted, often outweigh it.", "At Y1, Y2 and Y3, a coarser mesh of k-points may change the gradient by up to a quarter, or by 0.04 × 10²¹ V/m² where it is small.", "Where the asymmetry is near 1, Vzz's sign and axis say little."]}, "run_times": {"this_property": ["Our DFT code, r²SCAN single point with electric field gradients, 2 runs (20 atoms, spin-polarised): 75 s (200 k-points) and 1.9 min (490 k-points) on 16 vCPUs (AMD EPYC).", "Our DFT code, r²SCAN single point (20 atoms, 200 k-points, spin-polarised): 94 s on 16 vCPUs (AMD EPYC).", "Together these used 76 vCPU-minutes."]}}